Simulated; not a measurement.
{"formula": "Zr3NiIr2Zn2Al", "space_group": "Amm2", "property": "orbital make-up of the electronic states", "method": {"name": "r²SCAN, with Löwdin's projections of the states", "program": "our DFT code", "known_error": "In our tests on 61 crystals, our DFT code and VASP agreed within 0.05 eV on a centre and 1 point on a share nine times in ten, but another choice of orbitals often changes a share by 10 to 60% of itself, and typically moves a centre by 0.1 eV, or by 0.3 for an early metal's d and 0.7 for a metal's p."}, "notes": ["Our DFT code projects the states on free atoms' orbitals, made orthogonal by Löwdin's method, and our own script averages over energy, so counts and shares are approximate.", "A shell's centre is the mean energy of the middle 80% of its filled states, over all its element's atoms, and its marks are the means around their 10% and 90% points. Its count includes its share of the bonds, so a formally empty shell has one too.", "In our tests against measurement (in arXiv:1505.05245 and arXiv:2007.11150), r²SCAN put the d states of Zn and Cd 1.6 to 3.2 eV too high.", "Energies are from the Fermi level, and states are counted down to −12 eV, or −17 for Zr 4d, Zn 3d and Al 3p. A shell may have gaps between its marks, so its centre is a mean and needn't be a level. Weight in a distant band can pull a mark far out, and the centre too.", "Densities of states are of both spins, and are converged to about 5%, except beside narrow peaks and in dips. Those at the Fermi level are averaged over about 0.1 eV, so beside a steep edge they take in its tail.", "The rest of the states lies in shells that aren't named, such as most elements' outer s, or in no orbital, as between the atoms. Most metals' empty p shells aren't projected on, so their neighbours' counts and shares take in part of that weight.", "These states are calculated without spin–orbit coupling, which would split Ir 5d."], "structure": {"cell": {"a": 3.408, "b": 12.393, "c": 7.07}, "sites": [["Zr", "2a", 0, 0, 0], ["Zr", "4d", 0, 0.204, 0.4042], ["Ni", "2a", 0, 0, 0.5985], ["Ir", "4e", 0.5, 0.1635, 0.1078], ["Zn", "4e", 0.5, 0.126, 0.7265], ["Al", "2b", 0.5, 0, 0.3583]], "relaxed_in": "r²SCAN", "starting_structure": "a calculated one from the Open Quantum Materials Database"}, "values": {"filled_shells": {"Zr 4d": {"electrons_per_atom": 3.2, "centre_eV": -2.61, "lower_mark_eV": -5.4, "upper_mark_eV": -0.3}, "Ni 3d": {"electrons_per_atom": 9.0, "centre_eV": -1.94, "lower_mark_eV": -3.0, "upper_mark_eV": -1.1}, "Ir 5d": {"electrons_per_atom": 8.0, "centre_eV": -3.16, "lower_mark_eV": -4.6, "upper_mark_eV": -1.6}, "Zn 3d": {"electrons_per_atom": 9.9, "centre_eV": -7.2, "lower_mark_eV": -7.4, "upper_mark_eV": -6.9}, "Al 3p": {"electrons_per_atom": 2.4, "centre_eV": -3.23, "lower_mark_eV": -6.3, "upper_mark_eV": -0.4}}, "states_at_the_fermi_level_per_eV_per_atom": 0.75, "mean_states_per_eV_per_atom_in_ranges_from_the_fermi_level": {"−1.5 to 0 eV": 0.59, "−0.3 to 0 eV": 0.7, "0 to 0.3 eV": 0.57, "0 to 1.5 eV": 0.45}, "shares_at_the_fermi_level_percent": {"Zr 4d": 46, "Ir 5d": 14, "Al 3p": 9, "Ni 3d": 7, "the rest": 24}, "states_at_the_fermi_level_per_eV_per_atom_of_its_element": {"Zr 4d": 1.04, "Ni 3d": 0.46, "Ir 5d": 0.46, "Zn 3d": 0.014, "Al 3p": 0.62}}, "ground_state": {"method": "r²SCAN", "program": "our DFT code", "energy_above_hull_meV_per_atom": 30, "magnetic_order": "none"}, "notes_on_the_results": {"notes": ["Within 1.5 eV of the Fermi level the density of states, per eV and atom and averaged over about 0.1 eV, is highest (0.88) at the lower end of that range. Within 1.5 eV of the Fermi level it is lowest (0.21) at +0.85 eV."]}, "run_times": {"this_property": ["Our DFT code, r²SCAN single point with density of states (9 atoms, 360 k-points, 2,299-point k-mesh for the density of states): 42 s on 16 vCPUs (AMD EPYC)."]}}